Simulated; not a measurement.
{"formula": "K2PbHgI4", "space_group": "C2/m", "property": "electric field gradients and quadrupole couplings", "method": {"name": "r²SCAN+rVV10", "program": "dft", "known_error": "These runs use's own PAW data, which differ from the ground state's."}, "notes": ["The gradients are for atoms at rest. Vzz is the tensor's principal value of largest size. A coupling is the size of eQVzz/h, for the isotope's tabulated quadrupole moment Q (Stone, IAEA, INDC(NDS)-0833, 2021). A site's number counts its element's sites in the structure's order.", "Spin–orbit coupling is left out, which can move the gradients at and beside Pb, Hg and I. In our tests it moved some heavy elements' by next to nothing, and Bi's in Bi₂Se₃ by over half.", "We haven't compared a gradient at Pb and Hg with measurement, so the known error doesn't cover it.", "The remaining notes are on the crystal's structure and ground state.", "Without spin–orbit coupling, the gap in r²SCAN+rVV10 of a halide of Tl or Pb is typically about 10% too narrow.", "With spin–orbit coupling a gap in r²SCAN+rVV10 is usually too narrow, so it needn't be nearer the real one than the gap without."], "caution": "Some of these results are doubtful; see the notes after them.", "values": {"sites": {"K": {"Vzz_1e21_V_per_m2": 0.5, "asymmetry": 0.99, "isotope": "39K", "quadrupole_coupling_size_MHz": 0.726, "highest_NQR_line_MHz": 0.419}, "Pb": {"Vzz_1e21_V_per_m2": -13.7, "asymmetry": 0.3}, "Hg": {"Vzz_1e21_V_per_m2": -7.83, "asymmetry": 0.46, "Vzz_axis": "at 89° to its shortest bond (to K)", "isotope": "201Hg", "quadrupole_coupling_size_MHz": 73.3, "highest_NQR_line_MHz": 37.9}, "I1": {"Vzz_1e21_V_per_m2": 17.6, "asymmetry": 0.56, "isotope": "127I", "quadrupole_coupling_size_MHz": 292, "highest_NQR_line_MHz": 83.1}, "I2": {"Vzz_1e21_V_per_m2": -18.4, "asymmetry": 0.41, "isotope": "127I", "quadrupole_coupling_size_MHz": 306, "highest_NQR_line_MHz": 89.0}}}, "structure": {"cell": {"a": 14.682, "b": 4.784, "c": 9.734, "beta": 109.24}, "sites": [["K", "4i", 0.1968, 0, 0.7063], ["Pb", "2a", 0, 0, 0], ["Hg", "2d", 0, 0.5, 0.5], ["I", "4i", 0.1415, 0, 0.3281], ["I", "4i", 0.3735, 0, 0.0749]], "relaxed_in": "r²SCAN+rVV10", "starting_structure": "a calculated one from the Alexandria database"}, "ground_state": {"method": "r²SCAN+rVV10", "program": "dft", "energy_above_hull_meV_per_atom": 64, "magnetic_order": "none"}, "notes_on_the_results": {"notes": ["Where the asymmetry is near 1, Vzz's sign and axis say little."]}, "run_times": {"this_property": ["r²SCAN+rVV10 single point with electric field gradients (8 atoms, 120 k-points): 12 s on 4 vCPUs (Intel Xeon)."]}}